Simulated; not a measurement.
{"property": "capture of carriers at a defect's level", "host": "wurtzite AlN", "formula": "AlN", "space_group": "P6_3mc", "defect": "Na on a site of Al", "symbol": "Na_Al", "level": "(+2/+1)", "series": ["Capture at the levels of Na_Al in wurtzite AlN", "Capture at the (+2/+1) level of Na_Al in wurtzite AlN, alone and with a neighbouring defect", "Capture at the (+2/+1) level of defects on a site of Al in wurtzite AlN", "Capture at the (+2/+1) level of Na on a cation's site, in several hosts"], "method": "Every value is calculated by DFT, and not measured, in our plane-wave PAW DFT code. Each is under its method's name: the screened hybrid HSE06; DD-r²SCAN, which is r²SCAN with a share of 1/ε∞ = 0.236 of unscreened exact exchange; the middle-range hybrid HISS; or plain r²SCAN, whose gap is too narrow. The cell has 160 sites, on r²SCAN's lattice, with one mean-value k-point and smooth cutoffs centred on 480 eV (HSE06 and HISS) and 510 eV (DD-r²SCAN and r²SCAN). Each charge's start came from a search of many sites, shapes and spins in r²SCAN and HSE06. HSE06 relaxed those starts. To find two states that a downhill path joins, one charge's structure is then given the other charge and relaxed. Each method relaxed both states at those spins, and followed each along the line through the minima, with closed shells kept unpolarised. Lower electronic states were searched for at both minima's structures, and not at the other points. The points take a looser SCF tolerance than the default, which moved a test's energy by under 0.2 meV. Where the carrier leaves its orbital on the defect, the difference of the two curves is extended as a straight line. Levels have Kumagai and Oba's correction (Phys. Rev. B 89, 195205), and count from that method's own band edges. The ions beyond the cell are added, as a second vibration that a point charge displaces, to the relaxation energies, Huang–Rhys factors, light, barriers and cross-sections. Cross-sections follow Alkauskas, Yan and Van de Walle (Phys. Rev. B 90, 075202), on each method's anharmonic curves. All take HSE06's electron–phonon coupling with the bands within 26 meV of the edge, uncorrected for the cell's charge, and a point charge's Sommerfeld factor at HSE06's harmonic mean mass. That analysis is by our own code. There is no spin–orbit coupling, dispersion term, vibrational entropy or narrowing of the gap by vibrations.", "lab_check": {"result": "This kind missed most of the marks that were set before it was compared with measurements. Only its levels passed. The figures are HSE06's, mostly for Si, Ge and GaN, and no gate oxide or silicon nitride was checked.", "levels": "Passed in HSE06 and DD-r²SCAN, and missed in the other two. 55 of 57 were found, and missed by 0.13 eV on average (10% of the gap), and by up to 0.67. DD-r²SCAN's missed by 0.13, HISS's by 0.18 and r²SCAN's by 0.28. Differences within a host missed by 0.14 eV, which is 90% of their mean size, though those over 0.2 eV had the right sign in 93% of pairs. The only three in oxides (Ga₂O₃ and ZnO) were all about 0.4 eV too shallow (34 to 71% of their depth). HSE06's gaps of GaN and AlN are 8% too narrow, and the other hybrids' 5 to 16% too wide. Oxides' gaps may be further off.", "relaxation_energies": "Missed. 20 were too large by 0.17 eV on average (53% of the measured mean), as an offset and not a factor, and the other hybrids' were larger still. In GaN about 0.07 eV of that comes from how the measured ones are defined. Changes within a host were good to 28%, and those over 0.1 eV had the right sign in 96% of pairs. Ten phonon energies were 37% too low, largely as they leave out the ions beyond the cell.", "light": "Missed. All 16 energies were too low, by 0.45 eV on average (17%; DD-r²SCAN's missed by 12% and HISS's by 11%) and by up to 1.3 in ZnO, though changes over 0.2 eV within a host all had the right sign. Ten widths in GaN were within 11% on average, but their order was unreliable.", "cross_sections": "Missed badly. 30 of 44 got a value. The 16 that release under three times their relaxation energy were off by a median factor of 10, and by up to 10⁵. The other 14 were off by a median factor of about 6,000, and by up to 10¹⁰ or more, nearly all too low, as were all 7 at attractive centres.", "barriers": "Missed. The cross-sections' own had a value for only 11, which missed by 0.02 eV on average, or as much as their size. Of the 16 classical barriers on the curves, 8 were under 0.1 eV, and the rest were 0.12 to 2.3 eV. So a high barrier or a small cross-section here doesn't show that the real capture is slow."}, "known_error": "A random sample, of 69 levels of 25 defects, was repeated in HSE06 in a cell about twice as large, at one k-point. In gaps over 2 eV the levels moved by 0.3% of the gap on average, the relaxation energies by 1.5% of their mean and the barriers by 5% of theirs. In narrower gaps those were 1.3%, 7% and 27%, the last mostly in a few cases. Cross-sections typically moved under twofold, but at worst by over 10⁵ (in Ge). By the later, fuller set of those repeats, about one in nine distances between the minima, and one in seven Huang–Rhys factors, moved by 10% or more. Searching 26 crossings in all coordinates changed their barriers by about 20% of their mean, and lowered 5 by over 0.1 eV. In a small cell, VASP's HSE06 repeated 172 sums of the two relaxation energies to 0.3% of their mean in the wider gaps, and to 0.5% in the narrower. In one more it ended in another electronic state, and was 55% higher. A barrier that rests on an extended curve is rough. Searching 47 defects again, with three times the random moves, found a state that was over 0.1 eV lower at 5 of their 154 stable charges (3%), all in oxides.", "definitions": "Q is the mass-weighted distance along the straight line from the higher charge's minimum (x = 0) to the lower's (x = 1). A charge's relaxation energy is its energy at the other's structure above its own minimum. Its phonon energy is from the cell's curvature along Q about that minimum, and its Huang–Rhys factor counts the phonons in its relaxation. A barrier on the curves is the least classical energy at which the two states meet, with the carrier at its band's edge. Tunnelling or a crossing off the line can make a real activation energy far lower, and a repulsive centre's field adds to it. Marcus's is (released − λ)²/4λ, for the mean relaxation energy λ, where the two are within twofold. A capture is inverted if it releases more than the final charge's relaxation energy. Light's energies are vertical ones, between the level and that band's edge. They're given where they lie in the gap and both charges keep the carrier on the defect, and don't show that it glows. A width is at half height, for a Gaussian. It takes one vibration along the line for all those in the cell, and so is narrower than they would give wherever soft and stiff ones both take part. A cross-section is for direct capture by many phonons alone, into one final structure, and is the coefficient over √(3kT/m), with the density-of-states mass. It leaves out capture through excited or hydrogen-like states, other vibrations, Auger capture and light, so a real one can be far larger. The carrier is taken to be in its band, though many oxides trap holes by themselves. A host's atom between the sites, with an empty site beside it, has sometimes just swung aside by about 1 Å, with its bonds whole. A small v is a vacancy.", "notes_with_values_in_HSE06_unless_they_name_another_method": ["Some of these results are doubtful; see the notes after them."], "band_gap_eV": {"HSE06": 5.59, "DD-r²SCAN": 6.65, "HISS": 6.62, "r²SCAN": 4.91}, "level_above_valence_band_eV": {"HSE06": 0.08, "DD-r²SCAN": 0.65, "HISS": 0.59, "r²SCAN": -0.48}, "distance_between_the_minima_u½Å": {"HSE06": 0.94, "DD-r²SCAN": 1.12, "HISS": 1.16, "r²SCAN": 0.61}, "longest_move_of_an_atom_Å": {"HSE06": 0.11, "DD-r²SCAN": 0.12, "HISS": 0.11, "r²SCAN": 0.05}, "part_of_each_relaxation_energy_from_ions_beyond_the_cell_eV": 0.2, "states": [{"charge": 2, "net_spin_μB": 2, "structure_in_HSE06": "One Na lies on a 4-fold site of Al, with 4 N at 2.21 to 2.28 Å.", "relaxation_energy_eV": {"HSE06": 0.52, "DD-r²SCAN": 0.7, "HISS": 0.8, "r²SCAN": 0.33}, "phonon_energy_meV": {"HSE06": 55, "DD-r²SCAN": 58, "HISS": 61, "r²SCAN": 55}, "Huang_Rhys_factor": {"HSE06": 7.5, "DD-r²SCAN": 10.0, "HISS": 12.0, "r²SCAN": 4.1}}, {"charge": 1, "net_spin_μB": 3, "structure_in_HSE06": "One Na lies on a 4-fold site of Al, with 4 N at 2.19 to 2.22 Å.", "relaxation_energy_eV": {"r²SCAN": 0.34}, "phonon_energy_meV": {"HSE06": 48, "DD-r²SCAN": 56, "HISS": 61, "r²SCAN": 57}, "Huang_Rhys_factor": {"HSE06": 6.3, "DD-r²SCAN": 8.1, "HISS": 9.3, "r²SCAN": 4.3}}], "electron_capture": {"reaction": "Na_Al(+2) + e⁻ → Na_Al(+1)", "centre": "attractive", "energy_released_eV": {"HSE06": 5.51, "DD-r²SCAN": 6.0, "HISS": 6.02, "r²SCAN": 5.39}, "barrier_rests_on_an_extended_curve_in": "HSE06, DD-r²SCAN and HISS", "barrier_on_the_curves_eV": {"HSE06": "over 2.5", "DD-r²SCAN": "over 2.5", "HISS": "over 2.5", "r²SCAN": "over 2.5"}, "Marcus's_barrier_eV": {"HSE06": "over 2.5", "DD-r²SCAN": "over 2.5", "HISS": "over 2.5", "r²SCAN": "over 2.5"}, "emitted_light_eV": {"HSE06": 5.09, "DD-r²SCAN": 5.45, "HISS": 5.36}, "no_cross_section": "No usable electron–phonon coupling was obtained."}, "hole_capture": {"reaction": "Na_Al(+1) + h⁺ → Na_Al(+2)", "centre": "repulsive", "energy_released_eV": {"HSE06": 0.08, "DD-r²SCAN": 0.65, "HISS": 0.59, "r²SCAN": -0.48}, "barrier_on_the_curves_eV": {"HSE06": 0.08, "DD-r²SCAN": 0.0, "HISS": 0.01}, "Marcus's_barrier_eV": {"HSE06": 0.08, "DD-r²SCAN": 0.0, "HISS": 0.01, "r²SCAN": 0.5}, "absorbed_light_that_frees_the_carrier_eV": {"HSE06": 0.5, "DD-r²SCAN": 1.2, "HISS": 1.26}, "no_cross_section": "No usable electron–phonon coupling was obtained."}, "agreement_between_methods": {"the_level_lies": {"in the gap's lower half": "HSE06, DD-r²SCAN and HISS", "outside the gap": "r²SCAN"}, "the_lower_barrier_on_the_curves_is": {"the hole's": "HSE06, DD-r²SCAN, HISS and r²SCAN"}, "the_electron's_capture_is": {"inverted": "HSE06, DD-r²SCAN, HISS and r²SCAN"}, "the_hole's_capture_is": {"not inverted": "HSE06, DD-r²SCAN, HISS and r²SCAN"}, "range_of_λ_among_the_hybrids_as_percent_of_its_mean": 43}, "atoms_in_HSE06": {"orbital_that_takes_the_carrier": "By Löwdin's projections at x = 0.5 and one k-point, which can make like atoms differ, it has 72% on N4 (mostly p), 6% on N7 (mostly p), 6% on N8 (mostly p) and 6% on N9 (mostly p), and 5% on the half of the atoms that is furthest from the defect.", "bonds_and_near_distances_that_change_most_Å_from_+2_to_+1": ["N4–Na1 2.281 → 2.218", "N4–Al1 1.911 → 1.856", "N4–Al3 1.910 → 1.855", "Al2–N4 1.910 → 1.855", "N5–Na1 2.914 → 2.883", "N6–Al2 1.871 → 1.895"], "columns": "atom | place at x = 0, in Å from the defect's middle | move to x = 1, in Å | moments at x = 0 and 1, in μB | Bader charges likewise", "nearest_atoms": ["Na1 | 0.00 0.00 0.00 | 0.00 0.00 -0.04 | 0.07 0.09 | 0.85 0.82", "N1 | 1.83 -1.07 -0.60 | 0.00 0.00 0.00 | 0.68 0.64 | -1.79 -1.84", "N2 | -1.84 -1.06 -0.60 | 0.00 0.00 0.00 | 0.68 0.64 | -1.79 -1.84", "N3 | 0.00 2.12 -0.60 | 0.00 0.00 0.00 | 0.68 0.65 | -1.79 -1.83", "N4 | 0.00 0.00 2.28 | 0.00 0.00 -0.11 | -0.64 0.24 | -1.81 -2.23", "N5 | 0.00 0.00 -2.91 | 0.00 0.00 -0.01 | 0.05 0.03 | -2.45 -2.47", "Al1 | 0.00 1.88 2.64 | 0.00 -0.07 -0.03 | -0.02 0.01 | 2.48 2.48", "Al2 | 1.62 -0.94 2.64 | -0.06 0.04 -0.03 | -0.02 0.01 | 2.48 2.48", "Al3 | -1.62 -0.94 2.64 | 0.06 0.04 -0.03 | -0.02 0.01 | 2.48 2.48", "N6 | 1.55 -2.70 2.00 | 0.00 0.00 0.01 | 0.00 0.00 | -2.48 -2.48", "N7 | 0.00 1.80 4.51 | 0.00 0.01 0.00 | -0.05 0.01 | -2.44 -2.47", "N8 | 1.56 -0.90 4.51 | 0.01 -0.01 0.00 | -0.05 0.01 | -2.44 -2.47", "N9 | -1.56 -0.90 4.51 | -0.01 -0.01 0.00 | -0.05 0.01 | -2.44 -2.47"]}, "curves_in_HSE06": {"columns": "x | Q in u½Å | the cell's energy in eV above its own minimum, of Na_Al(+2) | of Na_Al(+1). Brackets mark a point that the curve leaves out, as one charge's electrons are changing their state there or before it, and a dash one that wasn't obtained.", "points": ["-2.89 | -2.73 | 2.589 | (3.578)", "-2.10 | -1.98 | 1.393 | (2.206)", "-1.37 | -1.29 | 0.597 | (1.238)", "-0.66 | -0.62 | 0.140 | (0.592)", "0.00 | 0.00 | 0.000 | (0.218)", "0.25 | 0.24 | 0.020 | 0.126", "0.50 | 0.47 | 0.080 | 0.058", "0.75 | 0.71 | 0.180 | 0.015", "1.00 | 0.94 | 0.317 | 0.000", "1.77 | 1.67 | (0.898) | 0.165", "2.45 | 2.31 | – | 0.621", "3.13 | 2.95 | – | 1.409", "3.84 | 3.62 | – | 2.605"]}, "host_crystal": {"primitive_cell_Å": ["3.1071 0.0000 0.0000", "-1.5536 2.6908 0.0000", "0.0000 0.0000 4.9789"], "supercell_matrix": [[-4, 0, 0], [1, -2, 2], [2, 5, 0]], "nearest_image_Å": 12.4, "means_over_directions_in_r²SCAN": {"optical_permittivity": 4.24, "static_permittivity": 8.23, "mean_longitudinal_optical_phonon_meV": 113}, "masses_of_one_band_and_valley_in_HSE06": {"electron": {"density_of_states": 0.3, "harmonic_mean": 0.3}, "hole": {"density_of_states": 1.6, "harmonic_mean": 0.64}}}, "notes_on_the_results": {"notes_with_values_in_HSE06_unless_they_name_another_method": ["In the search for starts Na_Al(+2) had another spin within 0.1 eV, so its spin is undecided.", "Na_Al(+2) has opposed moments, and may be a broken-symmetry stand-in for its true spin state.", "In the search for starts Na_Al(+1) had another spin within 0.1 eV, so its spin is undecided.", "In HSE06, DD-r²SCAN and HISS Na_Al(+1) changes its electronic state on the way to the conduction band, probably as its remaining hole hops to the carrier's atom. Its curve is extended from before that change.", "In r²SCAN the level lies outside the gap, so one of the two charges would give up its carrier to a band."]}, "run_times": ["HSE06 relaxation and search for lower electronic states in our DFT code, 3 runs (160 atoms): 18 to 25 s each on one H100.", "HSE06 in our DFT code: both charges' relaxations, the points of both curves, and the searches for lower electronic states (160 atoms): 127 s on one H100.", "HSE06 relaxation of the perfect supercell, and band edges in the primitive cell, in our DFT code (160 atoms): 16 s on one H200.", "HSE06 electron–phonon couplings with the band edges in our DFT code (160 atoms): 60 s on one H100.", "DD-r²SCAN in our DFT code: both charges' relaxations, the points of both curves, and the searches for lower electronic states (160 atoms): 167 s on one H100.", "DD-r²SCAN relaxation of the perfect supercell, and band edges in the primitive cell, in our DFT code (160 atoms): 17 s on one H200.", "HISS in our DFT code: both charges' relaxations, the points of both curves, and the searches for lower electronic states (160 atoms): 184 s on one H100.", "HISS relaxation of the perfect supercell, and band edges in the primitive cell, in our DFT code (160 atoms): 34 s on one H200.", "r²SCAN in our DFT code: both charges' relaxations, the points of both curves, and the searches for lower electronic states (160 atoms): 562 s on 32 vCPUs (AMD EPYC 9755).", "r²SCAN relaxation of the perfect supercell, and band edges in the primitive cell, in our DFT code (160 atoms): 12 s on one H200."]}